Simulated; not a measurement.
{"formula": "MgGeO3", "space_group": "Pbca", "property": "point defect", "of": {"defect": "Al on Mg's site", "site": ["Mg", "8c", 0.1506, 0.1233, 0.1569]}, "method": {"name": "r²SCAN supercell at one k-point, searched from several starting structures in PBEsol, corrected for its size, and set against HSE06's band edges", "program": "VASP 6.6.1, with our DFT code for the band edges and the permittivity, and pydefect 0.10.1 for the correction", "known_error": "Twenty donors' levels were 0.15 eV from measured ones on average, but the seven deeper than 0.1 eV were 0.4 off and the worst 1.4; formation energies were 0.5 eV off for Schottky and Frenkel pairs, nearly all in halides, and a like calculation of neutral oxygen vacancies was 0.8 eV off."}, "notes": ["Charges from +1 to −1 were calculated, in a supercell of 160 atoms whose images lie 10.4 Å apart. There, at one mean-value k-point, away from Γ, VASP relaxed eleven defect structures with PBEsol, and then, with r²SCAN, the best at each charge that the defect held. A relaxation stops, often at its first step in the second functional, once it is predicted to gain under 4 meV more in the first or 8 meV in the second, and that gain is counted. One that runs out of steps may have up to 50 meV left. The size correction (after Kumagai and Oba) uses a static permittivity of 7.6 to 8.0 by axis. Of two sites it is on the one that is lowest at a charge of +1, by 0.42 eV in PBEsol. Its other charges were started only there, and on another site its levels may differ.", "The remaining notes are on the crystal's structure and ground state.", "A real form can lie above another if it is made at high pressure or temperature. DFT can also misrank two forms, as r²SCAN puts rutile above anatase, and hcp Co above bcc.", "The gap in r²SCAN is typically 20 to 30% too narrow, by our tests."], "caution": "Some of these results are doubtful; see the notes after them.", "structure": {"cell": {"a": 5.344, "b": 18.852, "c": 8.947}, "sites": [["Mg", "8c", 0.1506, 0.1233, 0.1569], ["Mg", "8c", 0.1583, 0.1222, 0.5115], ["Ge", "8c", 0.0406, 0.7293, 0.6547], ["Ge", "8c", 0.1939, 0.0278, 0.8398], ["O", "8c", 0.0195, 0.6791, 0.1596], ["O", "8c", 0.0335, 0.6871, 0.4853], ["O", "8c", 0.1283, 0.5557, 0.678], ["O", "8c", 0.1616, 0.1931, 0.7085], ["O", "8c", 0.1696, 0.5696, 0.988], ["O", "8c", 0.184, 0.5647, 0.3379]], "relaxed_in": "r²SCAN", "starting_structure": "a calculated one from the Materials Project"}, "values": {"host_band_gap_eV": 4.99, "stable_charges": [1, 0], "further_charges_may_be_stable": true, "transition_levels": [{"charges": "+1/0", "above_valence_band_eV": null, "below_conduction_band_eV": null}], "formation_energy_with_fermi_level_at_valence_band_top_eV": {"+1": -3.03, "0": null}, "formation_energy_with_fermi_level_in_mid_gap_eV": -0.53, "growth_for_these_energies": {"favours_the_defect": "most", "chemical_potentials_from_elements_at_0_K_eV": {"Al": -4.23, "Mg": -3.54}, "in_equilibrium_with": ["elemental Ge", "solid GeO₂ from the Materials Project", "solid Al₂GeO₅ (structure by analogy)"]}, "unpaired_electrons": {"+1": 0, "0": 1}}, "ground_state": {"method": "r²SCAN", "program": "our DFT code", "energy_above_hull_meV_per_atom": 6, "magnetic_order": "none"}, "notes_on_the_results": {"notes": ["Aligned by the mean electrostatic potential, HSE06's valence-band top lies 0.84 eV below r²SCAN's, and its conduction-band bottom 0.31 eV above r²SCAN's, whose gap is 3.84 eV with the supercell's settings. Unless it is said below, a deep level stays put while those edges move, so its depth changes by that edge's shift.", "It isn't known whether the defect can turn negative.", "At a charge of +1, it has 6 O at 1.88 to 2.01 Å, where Mg had 6 O at 2.01 to 2.15 Å. At a charge of 0 the defect has the localised electron. 35% of its orbital is on one Ge, with 49% in all on four O nearby. The Ge's 4 bonds to O, of 1.75 to 1.82 Å, lengthen by between 0.07 and 0.21 Å.", "The following capture's numbers are only for information, and aren't settled, since the energy of one of its two charges isn't. At a charge of 0 the defect can capture a hole from the valence-band top, which frees 4.49 eV. The atoms then move, by 2.9 amu^½ Å in mass-weighted distance, and give 1.82 eV to phonons, so the emission peaks at 2.67 eV. Of that relaxation, 0.24 eV is the correction for the cell's size, mostly for the ions' polarisation beyond it. The motion and its forces are only those within the cell. By the forces that set off that motion, the phonons' mean energy is 67 meV, and so the Huang–Rhys factor is 27. That makes the band 0.82 eV wide at half its height in the cold, and 0.89 eV at 300 K. The two states' parabolas cross 0.98 eV up, which is the classical barrier to capture without light. Any error in HSE06's gap passes into these energies.", "At a charge of −1 the extra electrons spread widely from each of the search's usual starting structures that settled in PBEsol, whose conduction band lies too low. So four distorted starting structures were relaxed again at a k-point where that band lies 0.54 eV higher. None gave a settled structure with those electrons localised in the gap. A DX centre isn't ruled out.", "At a charge of 0 the electron is loosely trapped. In our tests such ones came out up to 1.1 eV deeper than in HSE06, so that charge's energy and levels aren't settled.", "These numbers aren't settled, and are only for information. With the Fermi level at the valence-band top, the formation energy came out at 1.47 eV at a charge of 0. A localised carrier's energy is from an orbital of the distorted cell without it, and moves with its band edge from r²SCAN to HSE06. Counted from the valence-band top, the runs put the level (+1/0) at 4.49 eV.", "O₂ is taken as no richer than at 1000 K and 1 bar, and all else is at 0 K. With the Fermi level less than 3.03 eV above the valence-band top its energy is below zero, so it would form until it had pushed the Fermi level back.", "Only the nearest neighbours are listed, so longer bonds may be left out. HSE06 often makes so wide a gap too narrow, by a few tenths of an eV or, in the widest, by over 2 eV, so levels may lie further from one edge or both than is given, and one just inside the true gap may be missed. The edges' error also passes into the formation energies of charged states, and of those with a shallow or localised carrier.", "The remaining notes are on the crystal's structure and ground state.", "The crystal lies 6 meV per atom above another structure of this formula, a measured one (COD 9000963) in space group C2/c."]}, "run_times": {"this_property": ["Our DFT code, r²SCAN single point (80 atoms, 12 k-points): 13 s on 16 vCPUs (AMD EPYC).", "Our DFT code, HSE06 single point (80 atoms, 8 k-points): 3.9 min on 32 vCPUs (AMD EPYC).", "Our DFT code, r²SCAN single point with band energies (80 atoms, 24 k-points, bands at 4 k-points): 32 s on 16 vCPUs (AMD EPYC).", "Our DFT code, r²SCAN DFPT Γ-point phonons, permittivity and Born charges with their ground state (80 atoms, 12 k-points, further k-points of its own for the field's response): 18 min on 16 vCPUs (Intel Xeon).", "pydefect, finite-size charge corrections, 17 runs: 2 to 6 s each on 4 vCPUs, summing to 50 s.", "Its runs, timed or not, include those on the perfect crystal, and any on an element, but not those behind its hull of competing phases."]}}